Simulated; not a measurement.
{"formula": "GaAlAs2", "space_group": "I-42d", "property": "point defect", "of": {"defect": "Al on Ga's site"}, "method": {"name": "r²SCAN supercell at one k-point, searched from several starting structures in PBEsol, corrected for its size, and set against HSE06's band edges", "program": "VASP 6.6.1, with our DFT code for the band edges and the permittivity, and pydefect 0.10.1 for the correction"}, "notes": ["An electron that might trap itself beside it wasn't sought. Only the nearest neighbours are listed, so longer bonds may be left out.", "The remaining notes are on the crystal's structure and ground state.", "The gap in r²SCAN is typically 20 to 30% too narrow, by our tests."], "caution": "Some of these results are doubtful; see the notes after them.", "values": {"host_band_gap_eV": 2.08, "stable_charges": [0], "transition_levels": [], "formation_energy_with_fermi_level_at_valence_band_top_eV": {"0": -0.01}, "formation_energy_with_fermi_level_in_mid_gap_eV": -0.01, "growth_for_these_energies": {"favours_the_defect": "most", "chemical_potentials_from_elements_at_0_K_eV": {"Al": -0.34, "Ga": 0.0}, "in_equilibrium_with": ["solid AlAs from the Materials Project", "solid GaAs from the Materials Project"]}}, "structure": {"cell": {"a": 5.672, "c": 11.349}, "sites": [["Ga", "4a", 0, 0, 0], ["Al", "4b", 0, 0, 0.5], ["As", "8d", 0.2501, 0.25, 0.125]], "relaxed_in": "r²SCAN", "starting_structure": "a calculated one from the Alexandria database"}, "ground_state": {"method": "r²SCAN", "program": "our DFT code", "energy_above_hull_meV_per_atom": 4, "magnetic_order": "none"}, "notes_on_the_results": {"notes": ["Charges from +2 to −2 were calculated, in a supercell of 48 atoms whose images lie 10.6 Å apart. There, at one mean-value k-point, away from Γ, VASP relaxed 14 defect structures with PBEsol, and then, with r²SCAN, the best at each charge that the defect held. A relaxation stops, often at its first step in the second functional, once it is predicted to gain under 4 meV more in the first or 8 meV in the second, and that gain is counted. One that runs out of steps may have up to 50 meV left. The size correction (after Kumagai and Oba) uses a static permittivity of 11.7.", "Aligned by the mean electrostatic potential, HSE06's valence-band top lies 0.20 eV below r²SCAN's, and its conduction-band bottom 0.09 eV above r²SCAN's, whose gap is 1.79 eV with the supercell's settings. Unless it is said below, a deep level stays put while those edges move, so its depth changes by that edge's shift.", "The defect is neutral at every Fermi level, with no level in the gap.", "At a charge of 0, it has 4 As at 2.45 Å, where Ga had 4 As at 2.46 Å.", "These energies put the crystal 4 meV per atom above its competing phases of other formulas, which is within the functional's error, so it is taken as level with them, which narrows the chemical potentials' range or fixes them.", "When neutral it costs about nothing, so it mixes freely with the host.", "Another form of this crystal is 1 meV per atom lower, so this one may be unstable to a distortion that this supercell can't hold."], "on_the_method": {"known_error": "This sort of defect wasn't checked systematically, but donors' levels deeper than 0.1 eV were 0.4 eV from measured ones on average, and anion vacancies' 0.6 eV; formation energies were 0.5 eV off for Schottky and Frenkel pairs, nearly all in halides, and a like calculation of neutral oxygen vacancies was 0.8 eV off."}}, "run_times": {"this_property": ["Our DFT code, r²SCAN single point (8 atoms, 75 k-points): 6 s on 4 vCPUs (AMD EPYC).", "Our DFT code, HSE06 single point with band energies (8 atoms, 75 k-points, bands at 3 k-points): 44 s on 16 vCPUs (AMD EPYC).", "Our DFT code, r²SCAN single point with band energies (8 atoms, 5×5×5 k-mesh, bands at 4 k-points): 7 s on 4 vCPUs (AMD EPYC).", "Our DFT code, r²SCAN DFPT Γ-point phonons, permittivity and Born charges with their ground state (8 atoms, 75 k-points, 7×7×7 k-mesh for the density and further k-points of its own for the field's response): 45 s on 16 vCPUs (AMD EPYC).", "pydefect, finite-size charge corrections, 11 runs: 1 to 2 s each on 4 vCPUs (AMD EPYC), summing to 21 s.", "Its runs, timed or not, include those on the perfect crystal, and any on an element, but not those behind its hull of competing phases."]}}